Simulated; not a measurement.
{"formula": "Sr3SnAs4", "space_group": "Pnma", "property": "point defect", "of": {"defect": "Sr vacancy", "site": ["Sr", "8d", 0.0514, 0.5536, 0.3102]}, "method": {"name": "r²SCAN+rVV10 supercell at one k-point, searched from several starting structures in PBEsol, corrected for its size, and set against HSE06's band edges", "program": "VASP 6.6.1, with our DFT code for the band edges and the permittivity, and pydefect 0.10.1 for the correction"}, "notes": ["Two or more of the vacancy's holes can bond the anions around it in many ways, and the search began from few of those. In our tests on cations' vacancies a wider one lowered some states by over 1 eV, and changed the stable charges of 25 of 38, mostly by adding a positive one low in the gap. So at the charges that hold that many holes the energy may be too high, and a stable charge or a level may be missing or wrong. Whether a charge more positive than −1 is stable isn't known, since that turns on an energy that this method can't give."], "caution": "Some of these results are doubtful; see the notes after them.", "values": {"host_band_gap_eV": 1.15, "stable_charges": [-1, -2], "further_charges_may_be_stable": true, "transition_levels": [{"charges": "-1/-2", "above_valence_band_eV": null, "below_conduction_band_eV": null}], "formation_energy_with_fermi_level_at_valence_band_top_eV": {"-1": null, "-2": 2.1}, "formation_energy_with_fermi_level_in_mid_gap_eV": 0.95, "growth_for_these_energies": {"favours_the_defect": "most", "chemical_potentials_from_elements_at_0_K_eV": {"Sr": -2.5}, "in_equilibrium_with": ["the phases into which the crystal would decompose, in its place", "solid Sr₃As₄ from the Materials Project", "solid SrAs₃ from the Materials Project"]}}, "structure": {"cell": {"a": 8.546, "b": 10.811, "c": 9.982}, "sites": [["Sr", "4c", 0.156, 0.25, 0.0903], ["Sr", "8d", 0.0514, 0.5536, 0.3102], ["Sn", "4c", 0.265, 0.25, 0.5425], ["As", "4c", 0.0205, 0.25, 0.3897], ["As", "4c", 0.1849, 0.25, 0.7879], ["As", "8d", 0.1304, 0.5327, 0.9603]], "relaxed_in": "r²SCAN+rVV10", "starting_structure": "a calculated one from the Alexandria database"}, "ground_state": {"method": "r²SCAN+rVV10", "program": "our DFT code", "energy_above_hull_meV_per_atom": 83, "magnetic_order": "none"}, "notes_on_the_results": {"notes": ["Charges from +2 to −2 were calculated, in a supercell of 64 atoms whose images lie 13.1 Å apart. There, at one mean-value k-point, away from Γ, VASP relaxed nine defect structures with PBEsol, and then, with r²SCAN+rVV10, the best at each charge that the defect held. A relaxation stops, often at its first step in the second functional, once it is predicted to gain under 4 meV more in the first or 8 meV in the second, and that gain is counted. One that runs out of steps may have up to 50 meV left. The size correction (after Kumagai and Oba) uses a static permittivity of 19 to 29 by axis. Of two sites it is on the one that is lowest at a charge of 0, by 0.13 eV in PBEsol. Its other charges were started only there, and on another site its levels may differ.", "Aligned by the mean electrostatic potential, HSE06's valence-band top lies 0.16 eV below r²SCAN+rVV10's, and its conduction-band bottom 0.10 eV above r²SCAN+rVV10's, whose gap is 0.89 eV with the supercell's settings. These values leave out spin–orbit coupling, which hardly changes the ground state's gap. Unless it is said below, a deep level stays put while those edges move, so its depth changes by that edge's shift.", "The level (−1/−2) isn't settled: at a charge of −1, its hole might trap itself in so polar a crystal, and no distortion that would trap it was calculated. It isn't known whether the defect can turn positive.", "At a charge of −2, its 7 nearest As (at first 3.09 to 3.72 Å away) move by up to 0.4 Å outwards and 0.2 Å inwards, and its 2 nearest Sn (at first 3.75 Å away) move about 0.1 Å inwards.", "These energies put the crystal 83 meV per atom above its competing phases of other formulas, so it is taken as level with them, which narrows the chemical potentials' range or fixes them.", "These further numbers aren't settled. With a calculated band mass of 0.32 free-electron masses, a hydrogen-like model would bind the hole at a charge of −1 by roughly 0.035 eV.", "These numbers aren't settled, and are only for information. With the Fermi level at the valence-band top, the formation energy came out at 2.05 eV or less at a charge of 0 and 2.06 eV or less at −1. A bound isn't a run's energy, but that of the next charge with a weakly bound carrier added.", "With the Fermi level less than 0.10 eV below the conduction-band bottom its energy is below zero, so it would form until it had pushed the Fermi level back. No growth is in equilibrium with so unstable a crystal. Its own atoms' chemical potentials are on average 0.08 eV higher than those that are used, and one element's may be many times that, which would shift the formation energies, but not the levels.", "The remaining notes are on the crystal's structure and ground state.", "At its size, the gap in r²SCAN+rVV10 is typically 20 to 40% too narrow, by our tests, and can be under half the real one."], "on_the_method": {"known_error": "This sort of defect wasn't checked systematically, but donors' levels deeper than 0.1 eV were 0.4 eV from measured ones on average, and anion vacancies' 0.6 eV; formation energies were 0.5 eV off for Schottky and Frenkel pairs, nearly all in halides, and a like calculation of neutral oxygen vacancies was 0.8 eV off."}}, "run_times": {"this_property": ["Our DFT code, r²SCAN single point, 2 runs (32 atoms): 9 s (54 k-points) and 12 s (3×3×3 k-mesh) on 16 vCPUs (AMD EPYC).", "Our DFT code, r²SCAN single point with band energies, 4 runs (32 atoms, 36 k-points): from 17 s (bands at 4 k-points) to 43 s (bands at 22 k-points) on 16 vCPUs, summing to 2.0 min.", "Our DFT code, HSE06 single point with band energies (32 atoms, 8 k-points, bands at 5 k-points): 3.9 min on 32 vCPUs (AMD EPYC).", "Our DFT code, r²SCAN DFPT Γ-point phonons, permittivity and Born charges with their ground state (32 atoms, 36 k-points, 288-point k-mesh for the density and further k-points of its own for the field's response): 19 min on 32 vCPUs (Intel Xeon).", "pydefect, finite-size charge corrections, 7 runs: 1 to 2 s each on 4 vCPUs, summing to 11 s.", "Its runs, timed or not, include those on the perfect crystal, and any on an element, but not those behind its hull of competing phases."]}}